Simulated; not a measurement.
{"formula": "HfTi2Sb", "space_group": "Cmcm", "property": "magnetic ground state among collinear orders", "method": {"name": "r²SCAN", "program": "dft", "known_error": "On metals with no moment on V to Ni or in an f shell in our tests, it told rightly whether a magnet has a net moment or is an antiferromagnet in 4 of 7, gave moments to 7 of 18 that have no magnetic order, and made weak magnets' moments several times too large. Its competing phases and elements may have used any of our builds. Put on one zero, their energies agreed within 0.13 meV per atom in nine of ten, but about one magnetic run in fifty ended in another state."}, "notes": ["The moments are spins alone, and a site's is that within a sphere whose radius is about 0.4 of its atom's shortest bond.", "A label such as Ti1 counts that element's sites, in the structure's order.", "The values with spin–orbit coupling rest on a further run, with no atom moved and the spins started along c. All the others leave it out."], "caution": "Some of these results are doubtful; see the notes after them.", "structure": {"cell": {"a": 3.923, "b": 20.227, "c": 3.957}, "sites": [["Hf", "4c", 0, 0.1991, 0.25], ["Ti", "4c", 0, 0.5541, 0.25], ["Ti", "4c", 0, 0.9466, 0.25], ["Sb", "4c", 0, 0.3431, 0.25]], "relaxed_in": "r²SCAN", "starting_structure": "a calculated one from the Alexandria database"}, "values": {"magnetic_order": "antiferromagnetic", "kind_of_order_is_decided_in_this_method": true, "net_moment_μB_per_formula_unit": 0.0, "site_moments_μB": {"Ti1": [0.71, -0.71], "Ti2": [0.65, -0.65]}, "with_spin_orbit": {"sizes_of_spin_moments_μB": {"Ti": 0.66}}, "without_it_on_the_same_k_points": {"sizes_of_spin_moments_μB": {"Ti": 0.66}}, "list_of_orders": [{"order": "spins opposed in none of the Ti1–Ti2 pairs at 2.78 Å, all of the Ti1–Ti1 pairs at 2.87 Å, all of the Ti2–Ti2 pairs at 2.87 Å and all of the Ti1–Ti2 pairs at 7.97 Å", "energy_meV_per_magnetic_atom": -22}, {"order": "the ground state's order (spins opposed in none of the Ti1–Ti2 pairs at 2.78 Å, all of the Ti1–Ti1 pairs at 2.87 Å, all of the Ti2–Ti2 pairs at 2.87 Å and none of the Ti1–Ti2 pairs at 7.97 Å)", "energy_meV_per_magnetic_atom": -20}, {"order": "spins opposed in half of the Ti1–Ti2 pairs at 2.78 Å, half of the Ti1–Ti1 pairs at 2.87 Å, half of the Ti2–Ti2 pairs at 2.87 Å and all of the Ti1–Ti2 pairs at 7.97 Å (0.3 μB on Ti)", "energy_meV_per_magnetic_atom": -3.0}, {"order": "no moments", "energy_meV_per_magnetic_atom": 0}]}, "ground_state": {"method": "r²SCAN", "program": "dft", "energy_above_hull_meV_per_atom": 0}, "notes_on_the_results": {"notes": ["By their coarse meshes of k-points, the list's energies can be several meV off.", "Spins are parallel out to 2.79 Å, and opposed in all of the Ti1–Ti2 pairs at 2.93 Å and in all of the Ti2–Ti2 pairs at 2.93 Å. The spins form (010) layers 2.2 to 7.9 Å apart, two up and two down. Only some starts reach its moments, and DFT often gives such a metal moments that the real one lacks, so this one's may not be real.", "This is the lowest state found from 23 collinear starts. The list's distances and energies, per Ti, are from rougher runs with fewer k-points, on the structure relaxed from parallel spins. With the two compared states relaxed and with the full k-points, this state lies 29 meV per Ti below the state without moments. The order that is lowest in the list ends 0.6 meV per Ti above this one. The list leaves out further states, from −2.7 up."]}}